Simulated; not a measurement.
{"formula": "LaInS3", "space_group": "Pnma", "property": "point defect", "of": {"defect": "La on In's site"}, "method": {"name": "r²SCAN supercell at one k-point, searched from several starting structures in PBEsol, corrected for its size, and set against HSE06's band edges", "program": "VASP 6.6.1, with our DFT code for the band edges and the permittivity, and pydefect 0.10.1 for the correction", "known_error": "This sort of defect wasn't checked systematically, but donors' levels deeper than 0.1 eV were 0.4 eV from measured ones on average, and anion vacancies' 0.6 eV, and localised holes were up to 0.8 eV too deep; formation energies were 0.5 eV off for Schottky and Frenkel pairs, nearly all in halides, and a like calculation of neutral oxygen vacancies was 0.8 eV off."}, "notes": ["Charges from +2 to −2 were calculated, in a supercell of 80 atoms whose images lie 11.4 Å apart. There, at one mean-value k-point, away from Γ, VASP relaxed 16 defect structures with PBEsol, and then, with r²SCAN, the best at each charge that the defect held. A relaxation stops, often at its first step in the second functional, once it is predicted to gain under 4 meV more in the first or 8 meV in the second, and that gain is counted. One that runs out of steps may have up to 50 meV left. The size correction (after Kumagai and Oba) uses a static permittivity of 24 to 25 by axis.", "The remaining notes are on the crystal's structure and ground state.", "The gap in r²SCAN is typically 20 to 30% too narrow, by our tests."], "caution": "Some of these results are doubtful; see the notes after them.", "structure": {"cell": {"a": 8.061, "b": 4.034, "c": 13.656}, "sites": [["La", "4c", 0.0942, 0.25, 0.1692], ["In", "4c", 0.3387, 0.25, 0.9414], ["S", "4c", 0.1824, 0.25, 0.783], ["S", "4c", 0.3491, 0.25, 0.5118], ["S", "4c", 0.4756, 0.25, 0.1151]], "relaxed_in": "r²SCAN", "starting_structure": "a calculated one from the Open Quantum Materials Database"}, "values": {"host_band_gap_eV": 1.79, "stable_charges": [2, 1, 0], "transition_levels": [{"charges": "+2/+1", "above_valence_band_eV": null, "below_conduction_band_eV": null}, {"charges": "+1/0", "above_valence_band_eV": 0.26, "below_conduction_band_eV": 1.54, "kind": "hole localised at the defect"}], "formation_energy_with_fermi_level_at_valence_band_top_eV": {"+2": 0.73, "+1": 0.76, "0": 1.01}, "formation_energy_with_fermi_level_in_mid_gap_eV": 1.01, "growth_for_these_energies": {"favours_the_defect": "most", "chemical_potentials_from_elements_at_0_K_eV": {"La": -4.75, "In": -0.34}, "in_equilibrium_with": ["the phases into which the crystal would decompose, in its place", "solid La₃In₅S₁₂ from Alexandria", "solid La₃InS₆ from the Materials Project"]}, "unpaired_electrons": {"+2": 0, "+1": 1, "0": 0}, "capture_of_a_carrier": {"charge_before": 1, "captures": "electron", "zero_phonon_line_eV": 1.53, "relaxation_energy_eV": 0.75, "mean_phonon_energy_meV": 24, "huang_rhys_factor": 32.1, "classical_barrier_to_nonradiative_capture_eV": 0.2, "emission_peak_if_radiative_eV": 0.78, "emission_width_at_300_K_eV": 0.48}}, "ground_state": {"method": "r²SCAN", "program": "our DFT code", "energy_above_hull_meV_per_atom": 20, "magnetic_order": "none"}, "notes_on_the_results": {"notes": ["Aligned by the mean electrostatic potential, HSE06's valence-band top lies 0.33 eV below r²SCAN's, and its conduction-band bottom 0.12 eV above r²SCAN's, whose gap is 1.34 eV with the supercell's settings. Unless it is said below, a deep level stays put while those edges move, so its depth changes by that edge's shift.", "The level (+2/+1) isn't settled, since if the localised hole comes out too deep, it comes out too near the valence band. The crossing (+2/0) doesn't depend on that, and lies 0.14 eV above the valence-band top. At the level (+1/0) the hole is localised on a pair of S that were 3.18 Å apart. Its energy is taken from the orbital that it empties, in the distorted cell with that orbital filled, since r²SCAN would spread it out, and moves with the valence-band top from r²SCAN to HSE06.", "At a charge of 0, it has 6 S at 2.76 to 2.96 Å, where In had 6 S at 2.50 to 2.70 Å, and lies 0.4 Å off the site. At a charge of +2, it has 6 S at 2.75 to 2.92 Å, where In had 6 S at 2.50 to 2.70 Å, and one S atom has moved 0.8 Å towards the defect's site, and two S have formed a bond of 2.06 Å. At a charge of +1 the defect has the localised hole. It is shared by two S, which close from 3.18 to 2.87 Å and hold 36% and 32% of its orbital.", "These energies put the crystal 20 meV per atom above its competing phases of other formulas, which is within the functional's error, so it is taken as level with them, which narrows the chemical potentials' range or fixes them.", "At a charge of +1 the defect can capture an electron from the conduction-band bottom, which frees 1.53 eV. The atoms then move, by 4.7 amu^½ Å in mass-weighted distance, and give 0.75 eV to phonons, so the emission peaks at 0.78 eV. Of that relaxation, 0.13 eV is the correction for the cell's size, mostly for the ions' polarisation beyond it. The motion and its forces are only those within the cell. By the forces that set off that motion, the phonons' mean energy is 24 meV, and so the Huang–Rhys factor is 32. That makes the band 0.31 eV wide at half its height in the cold, and 0.48 eV at 300 K. The two states' parabolas cross 0.20 eV up, which is the classical barrier to capture without light. Any error in HSE06's gap passes into these energies. Stiff modes rule the phonons' mean energy, so the Huang–Rhys factor is a lower bound. In our tests in GaN, this method's emission peaks were 0.15 to 0.9 eV too low.", "Where La has a partly filled d or f shell, its levels are less sure, since r²SCAN misplaces such a shell. Much of the conduction-band bottom lies on La, whose 4f levels r²SCAN misplaces, so the defect's levels are less sure than usual.", "These numbers aren't settled, and are only for information. Counted from the valence-band top, the runs put the level (+2/+1) at 0.03 eV.", "The charge +1 is stable by only 0.11 eV, which is within this method's error, so it may not be stable at all. An electron that might trap itself beside it wasn't sought. This La has no valence electron left to give once the defect's charge is 0, so at +2 the further holes are on the host's atoms. Only the nearest neighbours are listed, so longer bonds may be left out."]}, "run_times": {"this_property": ["Our DFT code, r²SCAN single point (20 atoms, 24 k-points): 8 s on 4 vCPUs (AMD EPYC 9R45).", "Our DFT code, HSE06 single point with band energies (20 atoms, 32 k-points, bands at 2 k-points): 3.7 min on 32 vCPUs (Intel Xeon).", "Our DFT code, r²SCAN single point with band energies (20 atoms, 48 k-points, bands at 4 k-points): 32 s on 4 vCPUs (Intel Xeon Platinum 8488C).", "Our DFT code, r²SCAN DFPT Γ-point phonons, permittivity and Born charges with their ground state (20 atoms, 36 k-points, further k-points of its own for the field's response): 98 s on 16 vCPUs (AMD EPYC).", "pydefect, finite-size charge corrections, 21 runs: 2 to 5 s each on 4 vCPUs, summing to 61 s.", "Its runs, timed or not, include those on the perfect crystal, and any on an element, but not those behind its hull of competing phases."]}}